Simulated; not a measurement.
{"formula": "LiTa3O8", "space_group": "C2/c", "property": "point defect", "of": {"defect": "W on Ta's site", "site": ["Ta", "8f", 0.2406, 0.0868, 0.7463]}, "method": {"name": "HSE06 supercell at one k-point, with the atoms held where r²SCAN left them after a search in PBEsol, and corrected for its size", "program": "VASP 6.6.1, with our DFT code for the band gap and the permittivities, and pydefect 0.10.1 for the correction"}, "notes": ["Where W has a partly filled d or f shell, its levels are less sure, since its structures and spins come from semilocal functionals, and a hybrid too can misplace such a shell.", "Each charge's spin was chosen at a k-point that splits degenerate levels, and in PBEsol unless another came close there, so a higher one may be the true one. Only the nearest neighbours are listed, so longer bonds may be left out.", "The remaining notes are on the crystal's structure and ground state.", "In a wide-gap oxide of Ti, V, Nb, Ta, Mo or W, the gap in r²SCAN is typically 0 to 15% below the measured edge of absorption, by our tests."], "caution": "Some of these results are doubtful; see the notes after them.", "structure": {"cell": {"a": 9.429, "b": 11.566, "c": 5.045, "beta": 90.94}, "sites": [["Li", "4e", 0, 0.1572, 0.25], ["Ta", "4e", 0, 0.6692, 0.25], ["Ta", "8f", 0.2406, 0.0868, 0.7463], ["O", "8f", 0.1166, 0.3219, 0.0754], ["O", "8f", 0.1167, 0.1969, 0.6048], ["O", "8f", 0.1325, 0.4365, 0.5817], ["O", "8f", 0.1461, 0.0491, 0.064]], "relaxed_in": "r²SCAN", "starting_structure": "a measured one from the Crystallography Open Database"}, "values": {"host_band_gap_eV": 4.94, "stable_charges": [1, 0, -1, -2], "transition_levels": [{"charges": "+1/0", "above_valence_band_eV": 3.94, "below_conduction_band_eV": 1.0}, {"charges": "0/-1", "above_valence_band_eV": 4.3, "below_conduction_band_eV": 0.64}, {"charges": "-1/-2", "above_valence_band_eV": 4.52, "below_conduction_band_eV": 0.42}]}, "ground_state": {"method": "r²SCAN", "program": "our DFT code", "energy_above_hull_meV_per_atom": 0, "magnetic_order": "none"}, "notes_on_the_results": {"notes": ["Charges from +1 to −3 were calculated, in a supercell of 96 atoms whose images lie 10.1 Å apart. There, at one mean-value k-point, away from Γ, VASP relaxed 23 defect structures with PBEsol, and then, with r²SCAN, the best at each charge that the defect held. A relaxation stops, often at its first step in the second functional, once it is predicted to gain under 4 meV more in the first or 8 meV in the second, and that gain is counted. One that runs out of steps may have up to 50 meV left. The size correction (after Kumagai and Oba) uses a static permittivity of 24 to 30 by axis. Of two sites it is on the one that is lowest at a charge of +1, by 0.28 eV in PBEsol. Its other charges were started only there, and on another site its levels may differ.", "VASP then ran HSE06 on five of the defect's structures and on the perfect cell, with the atoms held. Those are the states that were stable in r²SCAN or might become so, with any other spin that lay lowest in PBEsol but that neither of the two could hold, and the hybrid hasn't tested any other charge. The valence-band top is the perfect cell's highest level, moved by r²SCAN's step from its k-point to the true top, and the gap of 4.9 eV is HSE06's by our DFT code. These values leave out spin–orbit coupling, which narrows the ground state's gap by 0.03 eV.", "As the Fermi level rises through the gap, the defect's charge goes from +1 to 0, then −1, then −2. (+1/0) lies 3.94 eV above the valence-band top and 1.00 eV below the conduction-band bottom. (0/−1) lies 4.30 eV above the valence-band top and 0.64 eV below the conduction-band bottom. (−1/−2) lies 4.52 eV above the valence-band top and 0.42 eV below the conduction-band bottom.", "Counting from the valence-band top, the study from r²SCAN's energies, in the same gap, has (+1/0) at 4.06 eV; (0/−1) at 4.30 eV; (−1/−2) at 4.48 eV; (−2/−3) at 4.75 eV.", "At a charge of +1, it has 5 O at 1.79 to 2.01 Å, where Ta had 5 O at 1.86 to 2.08 Å. At a charge of 0, with one unpaired electron and 80% of the atoms' spin on one W, it has 6 O at 1.84 to 2.17 Å, where Ta had 6 O at 1.86 to 2.27 Å. At a charge of −1, with two unpaired electrons and 79% of the atoms' spin on one W, it has 6 O at 1.91 to 2.16 Å, where Ta had 6 O at 1.86 to 2.27 Å. At a charge of −2, with one unpaired electron and 78% of the atoms' spin on one W, it has 6 O at 1.93 to 2.23 Å, where Ta had 6 O at 1.86 to 2.27 Å, and lies 0.4 Å off the site.", "At a charge of −1, HSE06 leaves a force of 0.9 eV/Å, net of any in the perfect cell, on an atom, so that state might gain up to some tenths of an eV by relaxing.", "In r²SCAN another spin lay about as low at a charge of −1 and −3. The hybrid may not have been run with that spin, so such a charge may be more stable than it seems here.", "The charge −1 is stable by only 0.11 eV, which is within this method's error, so it may not be stable at all. In such a compound of Ta, HSE06's gap may be too wide as well as too narrow, and the levels' depths err with it.", "The remaining notes are on the crystal's structure and ground state.", "The crystal's relaxation moved far from the starting structure."], "on_the_method": {"known_error": "Twenty donors' levels were 0.13 eV from measured ones on average, but the eight deeper than 0.1 eV were 0.3 off and the worst 1.2."}}, "run_times": {"this_property": ["Our DFT code, r²SCAN single point (24 atoms, 36 k-points): 11 s on 4 vCPUs (AMD EPYC).", "Our DFT code, HSE06 single point with band energies (24 atoms, 24 k-points, bands at 3 k-points): 90 s on 16 vCPUs (AMD EPYC).", "Our DFT code, r²SCAN single point with band energies (24 atoms, 90 k-points, bands at 4 k-points): 9 s on 16 vCPUs (AMD EPYC).", "Our DFT code, r²SCAN DFPT Γ-point phonons, permittivity and Born charges with their ground state (24 atoms, 36 k-points, further k-points of its own for the field's response): 46 s on 16 vCPUs (AMD EPYC).", "pydefect, finite-size charge corrections, 30 runs: 2 to 4 s each on 4 vCPUs, summing to 69 s.", "Its runs, timed or not, include those on the perfect crystal, and the semilocal search for the defect's structures."]}}